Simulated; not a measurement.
{"series": "Core levels after adsorption of the methylsilanes on bare C54-TiSi₂(001)", "what_changes": "the number of methyl groups", "about": "These values are gathered from the members' own records, and the series may have further members that aren't given here. A pair of members is compared in the methods that have both. The methods disagree on it if two put it in opposite orders, each by more than any stated margin, and it's otherwise too close to tell if one is within that margin. Signs are counted likewise. A percentage is null where the mean size is within the margin. Agreement between methods doesn't show that they're right.", "quantities": [{"quantity": "Si 2p3/2 binding energy from the Fermi level, in eV", "methods_and_checks": ["Plane-wave PAW DFT in VASP 6.6.1, as the difference of total energies with and without a core hole, corrected on a surface for the hole's periodic images. Each functional takes the same structure, which r²SCAN+rVV10 in our DFT code relaxed, mostly from a learned potential's proposal. Each element's binding energies are tied to one measured line, so the functionals' agreement on their size shows little, and it's their changes between members that test them. The runs have a frozen core, and on our test molecules r²SCAN's 2p shifts of Al, Si, P and S were on average 6 to 7% larger than all-electron PySCF's, by up to 0.6 eV, and some metals' were off by as large a share or more. A small shift whose initial- and final-state parts nearly cancel can be off by a larger one. A member with unlike atoms of an element gives the sort that its note names. Unless the quantity names an element, that atom can be of another element from one member to the next, as the one that binds comes first. Outside metals each face has its own zero, its vacuum level, so a change of binding energy between faces includes that of their potentials, and spectra wouldn't show it as it stands. Members can differ in their site and coverage, and their own records have the known errors."], "members": [{"member": "SiH4", "note": "2p3/2 of Si in SiH4, bonded to 4 H, and to Ti of the surface; its sort is unchecked against measurements", "r²SCAN": 99.92, "RPBE": 99.94, "PBEsol": 99.96}, {"member": "SiHMe3", "note": "2p3/2 of Si in SiHMe3, bonded to H and 3 C; its sort is unchecked against measurements", "r²SCAN": 101.31, "RPBE": 101.27, "PBEsol": 101.2}], "agreement": {"margin": 0.1, "all methods": {"on_each_member's_sign": {"agree": 2, "disagree": 0}, "on_each_pair's_order": {"agree": 1, "disagree": 0}}, "RPBE against r²SCAN": {"on_each_member's_sign": {"agree": 2, "disagree": 0}, "on_each_pair's_order": {"agree": 1, "disagree": 0}, "mean_difference": -0.01, "mean_absolute_difference_as_percent_of_the_mean_size": 0.0, "mean_absolute_difference_in_changes_between_members_as_percent_of_their_mean_size": 4.3}, "PBEsol against r²SCAN": {"on_each_member's_sign": {"agree": 2, "disagree": 0}, "on_each_pair's_order": {"agree": 1, "disagree": 0}, "mean_difference": -0.035, "mean_absolute_difference_as_percent_of_the_mean_size": 0.1, "mean_absolute_difference_in_changes_between_members_as_percent_of_their_mean_size": 10.8}}}, {"quantity": "shift of the named atom's line from the free molecule's, in eV", "methods_and_checks": ["Plane-wave PAW DFT in VASP 6.6.1, as the difference of total energies with and without a core hole, corrected on a surface for the hole's periodic images. Each functional takes the same structure, which r²SCAN+rVV10 in our DFT code relaxed, mostly from a learned potential's proposal. Each element's binding energies are tied to one measured line, so the functionals' agreement on their size shows little, and it's their changes between members that test them. The runs have a frozen core, and on our test molecules r²SCAN's 2p shifts of Al, Si, P and S were on average 6 to 7% larger than all-electron PySCF's, by up to 0.6 eV, and some metals' were off by as large a share or more. A small shift whose initial- and final-state parts nearly cancel can be off by a larger one. A member with unlike atoms of an element gives the sort that its note names. Unless the quantity names an element, that atom can be of another element from one member to the next, as the one that binds comes first. Outside metals each face has its own zero, its vacuum level, so a change of binding energy between faces includes that of their potentials, and spectra wouldn't show it as it stands. Members can differ in their site and coverage, and their own records have the known errors."], "members": [{"member": "SiH4", "note": "2p3/2 of Si in SiH4, bonded to 4 H, and to Ti of the surface; counted from free SiH4's Si bonded to 4 H; its sort is unchecked against measurements", "r²SCAN": -3.42, "RPBE": -3.5, "PBEsol": -3.29}, {"member": "SiHMe3", "note": "2p3/2 of Si in SiHMe3, bonded to H and 3 C; counted from free SiHMe3's Si bonded to H and 3 C; its sort is unchecked against measurements", "r²SCAN": -0.9, "RPBE": -1.0, "PBEsol": -0.95}], "agreement": {"margin": 0.1, "all methods": {"on_each_member's_sign": {"agree": 2, "disagree": 0}, "on_each_pair's_order": {"agree": 1, "disagree": 0}}, "RPBE against r²SCAN": {"on_each_member's_sign": {"agree": 2, "disagree": 0}, "on_each_pair's_order": {"agree": 1, "disagree": 0}, "mean_difference": -0.09, "mean_absolute_difference_as_percent_of_the_mean_size": 4.2, "mean_absolute_difference_in_changes_between_members_as_percent_of_their_mean_size": 0.8}, "PBEsol against r²SCAN": {"on_each_member's_sign": {"agree": 2, "disagree": 0}, "on_each_pair's_order": {"agree": 1, "disagree": 0}, "mean_difference": 0.04, "mean_absolute_difference_as_percent_of_the_mean_size": 4.2, "mean_absolute_difference_in_changes_between_members_as_percent_of_their_mean_size": 7.1}}}, {"quantity": "shift from the substrate's own line, of a surface atom that the species has changed, in eV", "methods_and_checks": ["Plane-wave PAW DFT in VASP 6.6.1, as the difference of total energies with and without a core hole, corrected on a surface for the hole's periodic images. Each functional takes the same structure, which r²SCAN+rVV10 in our DFT code relaxed, mostly from a learned potential's proposal. Each element's binding energies are tied to one measured line, so the functionals' agreement on their size shows little, and it's their changes between members that test them. The runs have a frozen core, and on our test molecules r²SCAN's 2p shifts of Al, Si, P and S were on average 6 to 7% larger than all-electron PySCF's, by up to 0.6 eV, and some metals' were off by as large a share or more. A small shift whose initial- and final-state parts nearly cancel can be off by a larger one. A member with unlike atoms of an element gives the sort that its note names. Unless the quantity names an element, that atom can be of another element from one member to the next, as the one that binds comes first. Outside metals each face has its own zero, its vacuum level, so a change of binding energy between faces includes that of their potentials, and spectra wouldn't show it as it stands. Members can differ in their site and coverage, and their own records have the known errors."], "members": [{"member": "SiH4", "note": "2p3/2 of surface Ti bonded to H and 7 Si, and to Si of the species; its sort is unchecked against measurements", "r²SCAN": 0.54, "RPBE": 0.49, "PBEsol": 0.47}, {"member": "SiHMe3", "note": "2p3/2 of surface Ti bonded to H and 8 Si; its sort is unchecked against measurements", "r²SCAN": 0.43, "RPBE": 0.4, "PBEsol": 0.4}], "agreement": {"margin": 0.1, "all methods": {"on_each_member's_sign": {"agree": 2, "disagree": 0}, "on_each_pair's_order": {"agree": 0, "disagree": 0, "too_close_to_tell": 1}}, "RPBE against r²SCAN": {"on_each_member's_sign": {"agree": 2, "disagree": 0}, "on_each_pair's_order": {"agree": 0, "disagree": 0, "too_close_to_tell": 1}, "mean_difference": -0.04, "mean_absolute_difference_as_percent_of_the_mean_size": 8.2, "mean_absolute_difference_in_changes_between_members_as_percent_of_their_mean_size": 18.2}, "PBEsol against r²SCAN": {"on_each_member's_sign": {"agree": 2, "disagree": 0}, "on_each_pair's_order": {"agree": 0, "disagree": 0, "too_close_to_tell": 1}, "mean_difference": -0.05, "mean_absolute_difference_as_percent_of_the_mean_size": 10.3, "mean_absolute_difference_in_changes_between_members_as_percent_of_their_mean_size": 36.4}}}]}